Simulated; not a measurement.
{"series": "surface segregation, as the face changes (dopant: S; its sublattice: anion sites; crystal: GaN; cover: H)", "what_changes": "the face", "about": "These values are gathered from the members' own records, and the series may have further members that aren't given here. A pair of members is compared in the methods that have both. The methods disagree on it if two put it in opposite orders, each by more than any stated margin, and it's otherwise too close to tell if one is within that margin. Signs are counted likewise. A percentage is null where the mean size is within the margin. Agreement between methods doesn't show that they're right.", "quantities": [{"quantity": "the segregation energy from a deep layer to the lowest site in the outermost layer of the atoms that it replaces, with any cover left in place, in eV", "methods_and_checks": ["Plane-wave PAW DFT on slabs in the DFT code, with no zero-point terms. The structures were relaxed with r²SCAN+rVV10, and any other method is a single point on those. This sort of step missed our check against measurements. Against 6 measured segregation enthalpies on Si(001) and Ge(001), r²SCAN+rVV10 was off by 0.29 eV on average (53% of their mean size), and too low in 4. On the same structures the error was 0.30 eV (53%) in HSE06-D3(BJ), 0.26 eV (47%) in rev-vdW-DF2, 0.28 eV (51%) in RPBE. Of 9 differences over 0.3 eV between those cases, r²SCAN+rVV10 had the right sign in 8, and was off by 0.39 eV (72%) on average. The references are all one laboratory's, from growth that may not have reached equilibrium, and no compound was checked. RPBE has no dispersion term, so can put a state that dispersion binds, as it does a large adsorbed molecule, far too high. The methods' agreement is therefore also counted without it. "], "members": [{"member": "(000-1), with one top atom in four uncovered", "note": "Its own record lists a doubt. The program warned of one of its states in HSE06-D3(BJ) and RPBE.", "r²SCAN+rVV10": -1.69, "HSE06-D3(BJ)": -1.63, "rev-vdW-DF2": -1.66, "RPBE": -1.69}, {"member": "(0001), with one top atom in four uncovered", "note": "Its own record lists a doubt. Its deep reference's carrier is trapped far from the dopant, so the value depends on that depth.", "r²SCAN+rVV10": -1.57, "HSE06-D3(BJ)": -1.63, "rev-vdW-DF2": -1.35, "RPBE": -1.29}, {"member": "(0001)-2×2 with N adatoms", "note": "Its own record lists a doubt.", "r²SCAN+rVV10": -1.88, "HSE06-D3(BJ)": -2.0, "rev-vdW-DF2": -1.62, "RPBE": -1.92}], "agreement": {"margin": 0.03, "all methods but RPBE": {"on_each_member's_sign": {"agree": 3, "disagree": 0}, "on_each_pair's_order": {"agree": 1, "disagree": 1, "too_close_to_tell": 1}}, "all methods": {"on_each_member's_sign": {"agree": 3, "disagree": 0}, "on_each_pair's_order": {"agree": 1, "disagree": 1, "too_close_to_tell": 1}}, "HSE06-D3(BJ) against r²SCAN+rVV10": {"on_each_member's_sign": {"agree": 3, "disagree": 0}, "on_each_pair's_order": {"agree": 2, "disagree": 0, "too_close_to_tell": 1}, "mean_difference": -0.04, "mean_absolute_difference_as_percent_of_the_mean_size": 4.7, "mean_absolute_difference_in_changes_between_members_as_percent_of_their_mean_size": 58.1}, "rev-vdW-DF2 against r²SCAN+rVV10": {"on_each_member's_sign": {"agree": 3, "disagree": 0}, "on_each_pair's_order": {"agree": 2, "disagree": 1}, "mean_difference": 0.17, "mean_absolute_difference_as_percent_of_the_mean_size": 9.9, "mean_absolute_difference_in_changes_between_members_as_percent_of_their_mean_size": 74.2}, "RPBE against r²SCAN+rVV10": {"on_each_member's_sign": {"agree": 3, "disagree": 0}, "on_each_pair's_order": {"agree": 3, "disagree": 0}, "mean_difference": 0.08, "mean_absolute_difference_as_percent_of_the_mean_size": 6.2, "mean_absolute_difference_in_changes_between_members_as_percent_of_their_mean_size": 103.2}}}, {"quantity": "the segregation energy from a deep layer to the lowest site in the second outermost layer of the atoms that it replaces, with any cover left in place, in eV", "methods_and_checks": ["Plane-wave PAW DFT on slabs in the DFT code, with no zero-point terms. The structures were relaxed with r²SCAN+rVV10, and any other method is a single point on those. This sort of step missed our check against measurements. Against 6 measured segregation enthalpies on Si(001) and Ge(001), r²SCAN+rVV10 was off by 0.29 eV on average (53% of their mean size), and too low in 4. On the same structures the error was 0.30 eV (53%) in HSE06-D3(BJ), 0.26 eV (47%) in rev-vdW-DF2, 0.28 eV (51%) in RPBE. Of 9 differences over 0.3 eV between those cases, r²SCAN+rVV10 had the right sign in 8, and was off by 0.39 eV (72%) on average. The references are all one laboratory's, from growth that may not have reached equilibrium, and no compound was checked. RPBE has no dispersion term, so can put a state that dispersion binds, as it does a large adsorbed molecule, far too high. The methods' agreement is therefore also counted without it. "], "members": [{"member": "(000-1), with one top atom in four uncovered", "note": "Its own record lists a doubt. The program warned of one of its states in HSE06-D3(BJ).", "r²SCAN+rVV10": -0.17, "HSE06-D3(BJ)": -0.14, "rev-vdW-DF2": -0.24, "RPBE": -0.29}, {"member": "(0001), with one top atom in four uncovered", "note": "Its own record lists a doubt. Its deep reference's carrier is trapped far from the dopant, so the value depends on that depth.", "r²SCAN+rVV10": -0.51, "HSE06-D3(BJ)": -0.54, "rev-vdW-DF2": -0.45, "RPBE": -0.43}, {"member": "(0001)-2×2 with N adatoms", "note": "Its own record lists a doubt.", "r²SCAN+rVV10": -2.97, "HSE06-D3(BJ)": -3.14, "rev-vdW-DF2": -2.52, "RPBE": -2.77}], "agreement": {"margin": 0.03, "all methods but RPBE": {"on_each_member's_sign": {"agree": 3, "disagree": 0}, "on_each_pair's_order": {"agree": 3, "disagree": 0}}, "all methods": {"on_each_member's_sign": {"agree": 3, "disagree": 0}, "on_each_pair's_order": {"agree": 3, "disagree": 0}}, "HSE06-D3(BJ) against r²SCAN+rVV10": {"on_each_member's_sign": {"agree": 3, "disagree": 0}, "on_each_pair's_order": {"agree": 3, "disagree": 0}, "mean_difference": -0.0567, "mean_absolute_difference_as_percent_of_the_mean_size": 6.3, "mean_absolute_difference_in_changes_between_members_as_percent_of_their_mean_size": 7.1}, "rev-vdW-DF2 against r²SCAN+rVV10": {"on_each_member's_sign": {"agree": 3, "disagree": 0}, "on_each_pair's_order": {"agree": 3, "disagree": 0}, "mean_difference": 0.147, "mean_absolute_difference_as_percent_of_the_mean_size": 15.9, "mean_absolute_difference_in_changes_between_members_as_percent_of_their_mean_size": 18.6}, "RPBE against r²SCAN+rVV10": {"on_each_member's_sign": {"agree": 3, "disagree": 0}, "on_each_pair's_order": {"agree": 3, "disagree": 0}, "mean_difference": 0.0533, "mean_absolute_difference_as_percent_of_the_mean_size": 11.0, "mean_absolute_difference_in_changes_between_members_as_percent_of_their_mean_size": 11.4}}}]}